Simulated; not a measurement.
{"formula": "Sr2Rh3Sn", "space_group": "R-3m", "property": "Mössbauer parameters", "of": {"nucleus": "119Sn"}, "method": {"name": "r²SCAN", "program": "dft", "known_error": "In our tests its isomer shifts missed 27 measured ones by 0.12 mm/s on average, and its splittings were typically a quarter off, and too large for tin(II)."}, "notes": ["The parameters are for atoms at rest. Velocities are for the γ ray of 23.87 keV. The splitting has the sign of eQVzz, for the excited level's tabulated quadrupole moment Q of −132 mb (Stone, IAEA, INDC(NDS)-0833, 2021).", "The isomer shift is against CaSnO₃ or SnO₂, from the density at the nucleus by a straight line that is fitted to the measured shifts of 27 sites. How well it ranks similar crystals hasn't been tested.", "Spin–orbit coupling is left out, which can move the gradients at and beside Sn. In our tests it moved some heavy elements' by next to nothing, and Bi's in Bi₂Se₃ by over half."], "values": {"sites": {"Sn": {"isomer_shift_mm_per_s": 1.6, "quadrupole_splitting_mm_per_s": 1.0, "Vzz_1e21_V_per_m2": -12.1, "asymmetry": 0, "Vzz_axis": "along c"}}}, "structure": {"cell": {"a": 5.792, "c": 12.745}, "sites": [["Sr", "6c", 0, 0, 0.3732], ["Rh", "9d", 0.5, 0, 0.5], ["Sn", "3a", 0, 0, 0]], "relaxed_in": "r²SCAN", "starting_structure": "a calculated one from the Open Quantum Materials Database"}, "ground_state": {"method": "r²SCAN", "program": "dft", "energy_above_hull_meV_per_atom": 0, "magnetic_order": "none"}, "notes_on_the_results": {"notes": ["By Löwdin's projections, Sn's valence shell holds 1.20 s and 2.80 p electrons, of which the p orbital along the axis of Vzz holds 1.00 electrons, and the two across it 0.90 each on average. These counts move charge from anions to cations, so they compare only between sites with like neighbours, and to about 0.03 electron. In our tests an imbalance of under 0.2 electron followed the gradient poorly. In a few test crystals an s electron was worth about +3.6 mm/s of shift, and a p electron −0.4."]}, "run_times": {"this_property": ["r²SCAN single point with electric field gradients (6 atoms, 15×15×15 k-mesh): 14 s on 16 vCPUs (AMD EPYC).", "r²SCAN single point with electric field gradients (6 atoms, 12×12×12 k-mesh): 19 s on 4 vCPUs (AMD EPYC).", "r²SCAN single point (6 atoms, 9×9×9 k-mesh): 13 s on 4 vCPUs (AMD EPYC).", "Together these used 5.9 vCPU-minutes."]}}